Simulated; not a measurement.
{"material": "amorphous Y₄₉Zr₃₀Hf₂₁ oxide", "nominal_atomic_percent": {"Hf": 7.62, "O": 63.7, "Y": 17.79, "Zr": 10.89}, "how_its_cells_were_made": "The learned potential PET-MAD-S 1.6 cooled 6 melts of about 101 atoms (starting temperature 4100 to 4500 K) at 90 to 98 K/ps, with its pressure corrected to DFT's, to 45% of their starting temperature, and then to 300 K in a few ps. VASP, in r²SCAN+rVV10 without spin, then relaxed each glass's atoms and volume at 0 K. Springs kept the hot anions from pairing. So fast a quench leaves more disorder than a real glass has, and the composition may really crystallise or unmix.", "cell": "Number 3 of 6. One cell's values scatter about the glass's.", "atoms_in_the_cell": {"Hf": 8, "O": 65, "Y": 18, "Zr": 11}, "structure": {"method": "A learned potential's quench, last relaxed in r²SCAN+rVV10 by our DFT code.", "cubic_cell_side_angstrom": 11.097, "positions_angstrom": {"Hf": [[4.92, 3.82, 5.71], [4.71, 7.24, 10.66], [3.0, 1.44, 0.27], [0.48, 5.27, 1.85], [9.66, 4.78, 4.5], [8.41, 10.63, 10.19], [10.58, 2.24, 2.13], [8.22, 6.22, 10.83]], "O": [[0.22, 5.21, 5.83], [0.92, 1.85, 5.75], [4.88, 6.21, 1.5], [9.9, 10.71, 6.27], [7.71, 1.4, 9.76], [1.33, 5.98, 8.56], [2.91, 8.25, 6.36], [5.52, 7.57, 4.31], [5.51, 10.14, 3.6], [1.41, 1.89, 8.5], [7.88, 5.61, 3.67], [4.38, 5.4, 9.83], [9.57, 3.17, 6.01], [8.57, 9.37, 8.58], [8.14, 4.78, 9.06], [4.83, 1.23, 10.46], [0.26, 3.7, 3.34], [0.19, 8.91, 4.21], [2.68, 4.0, 7.26], [6.95, 4.13, 6.21], [5.71, 9.93, 6.53], [3.69, 2.63, 1.78], [5.32, 5.78, 6.91], [1.01, 9.68, 1.59], [6.0, 2.6, 4.42], [6.37, 10.18, 9.74], [2.94, 3.09, 10.29], [2.97, 5.75, 5.18], [4.31, 7.99, 8.8], [2.46, 10.62, 10.6], [7.63, 1.02, 6.95], [10.32, 0.57, 3.2], [5.36, 5.01, 4.06], [10.69, 6.28, 3.44], [2.73, 7.71, 0.01], [0.69, 8.98, 9.51], [7.53, 4.48, 0.53], [5.02, 8.9, 0.82], [1.46, 5.1, 11.03], [3.51, 2.61, 4.97], [3.91, 0.11, 8.02], [6.65, 7.03, 9.91], [10.26, 0.22, 9.34], [3.78, 11.09, 1.65], [9.93, 6.61, 9.8], [7.4, 7.93, 6.33], [0.92, 1.43, 0.82], [7.44, 10.17, 1.0], [8.74, 3.1, 3.43], [8.85, 5.86, 5.98], [8.35, 9.41, 3.4], [6.38, 1.27, 1.94], [9.1, 1.49, 0.98], [5.11, 2.78, 7.51], [7.71, 0.68, 4.34], [3.14, 8.26, 3.27], [10.61, 3.6, 8.84], [9.81, 9.82, 0.42], [8.25, 7.36, 1.32], [0.11, 7.05, 1.04], [10.31, 3.97, 0.95], [1.17, 10.49, 7.17], [10.81, 7.72, 7.04], [2.4, 5.29, 2.53], [3.11, 10.96, 4.85]], "Y": [[7.84, 10.07, 5.6], [6.07, 4.53, 8.58], [3.28, 6.32, 7.42], [6.63, 8.37, 2.45], [3.49, 4.55, 0.71], [10.58, 1.68, 7.44], [1.67, 3.84, 5.03], [8.95, 3.1, 10.42], [10.18, 8.47, 2.36], [6.89, 3.94, 2.61], [4.55, 1.19, 3.46], [0.94, 7.28, 5.26], [0.64, 10.89, 4.87], [2.82, 1.5, 6.9], [5.9, 0.86, 8.38], [2.73, 9.59, 8.48], [10.03, 5.56, 7.74], [6.46, 8.53, 8.18]], "Zr": [[8.23, 0.29, 2.5], [1.58, 3.83, 9.04], [7.81, 2.34, 5.51], [0.8, 7.02, 10.26], [3.96, 6.35, 3.47], [5.63, 10.97, 0.56], [6.94, 6.2, 5.42], [0.4, 10.7, 10.94], [2.89, 9.21, 1.48], [10.53, 9.49, 7.81], [4.36, 9.37, 5.09]]}}, "density": {"method": "The volume that VASP's r²SCAN+rVV10 gave after the learned potential's quench.", "known_error": "It was 4% from the measured density (root mean square) in 45 oxide glasses and dense films.", "g_per_cm3": 6.16}, "thermal_conductivity": {"method": "Calculated by the harmonic theory of Allen and Feldman, in r²SCAN+rVV10 without spin, by our plane-wave PAW DFT code. That relaxed the cell's atoms again at its volume, to 0.003 eV/Å, and found its force constants by perturbation theory, at 500 eV and Γ. They were interpolated to 4×4×4 wavevectors, with the long-ranged forces of the Born charges. A mode's diffusivity sums its couplings to the others by the heat flux, and we gave that sum's delta function a Gaussian's standard deviation of 1 meV, which is four spacings of the lower half of the modes. The modes have Bose–Einstein statistics, and the structure is frozen at every temperature. Anharmonicity, the long free paths of sound waves, any electrons' heat and a film's interfaces are left out.", "known_error": "It usually reads low, and it failed its check on films. For about 55 bulk oxide glasses at room temperature, it gave a median 0.8 of the measured value, and 0.65 to 1.1 for eight in ten. About a quarter of those were measured as diffusivities, which we multiplied by our own heat capacities. For 19 oxide and nitride films the median was 0.8 too, but that range was 0.5 to 1.6, and it predicted the changes between one laboratory's films no better than assuming none. In–Zn and In–Ga–Zn oxides read 0.45 to 0.75, and no oxide of Hf or Zr could be checked. Other temperatures are nearly unchecked, and the cold values can be much lower still, as Si₃N₄'s was at 100 K.", "at_300_k_w_per_m_k": 0.864, "along_x_y_and_z_at_300_k_w_per_m_k": [0.888, 0.871, 0.832], "by_temperature_w_per_m_k": {"100 K": 0.441, "150 K": 0.61, "200 K": 0.727, "250 K": 0.808, "300 K": 0.864, "400 K": 0.931, "500 K": 0.967, "600 K": 0.988}}, "dielectric_response": {"method": "Perturbation theory in r²SCAN+rVV10 by our DFT code, on a shifted 2×2×2 mesh, with the ions' part from the harmonic modes at Γ. One soft mode can dominate that part in a cell.", "known_error": "These weren't themselves checked against measurements. In 356 oxide cells both constants were a median 2% above those of a method in VASP, whose static constant erred by about 25% against measured oxides. That one was 1.6 to 1.8 times too high for five of nine films with much La or Zr, and only 0.4 to 0.6 of the four highest measured constants, those of Nb₂O₅, SrTa₂O₆, LaLuO₃ and a bismuth borate.", "electronic_dielectric_constant": 4.19, "static_dielectric_constant": 19.5, "mean_born_charges_e": {"Hf": 4.75, "O": -2.48, "Y": 3.86, "Zr": 4.86}}, "run_times": ["r²SCAN+rVV10 relaxation, perturbation theory with a field and Allen–Feldman sums in our DFT code (102 atoms): 506 s on 16 vCPUs (AMD EPYC)."]}